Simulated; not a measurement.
{"formula": "Mg2Si", "space_group": "Fm-3m", "property": "barrier to an ion's migration", "of": {"ion": "Mg", "charge": 2, "mechanism": "vacancy", "path": "the easiest"}, "method": {"name": "r²SCAN in a supercell, on paths from nudged elastic bands in the learned potential PET-MAD", "program": "The DFT code, with UPET 0.3.1 and ASE 3.30 for the paths", "known_error": "For doubly charged ions in crystals without moments we have compared only four barriers with measurements, which plain r²SCAN missed by 0.1 to 0.3 eV, three of them too low."}, "notes": ["The barrier is the least energy, above the lowest form of one isolated vacancy, at which the hops that were found join into an endless path. The energy to make the vacancy, its binding to other defects, and zero-point motion are left out.", "The supercell has 48 atoms and repeats every 11.0 Å, with the crystal's lattice held. The vacancy is made by removing Mg²⁺, against a uniform background charge, so no polaron goes with it.", "The potential's own values, the neighbours at the saddle and the size corrections come from structures that the learned potential PET-MAD relaxed and DFT didn't. The potential was trained on r²SCAN, and has no notion of charge.", "Each energy has its own size correction, for the strain between the defect and its periodic copies, which the potential finds in a cell of 192 atoms. By a sum over point charges, the charge's interaction with its copies makes the barrier too high by about 0.6 eV divided by the static permittivity, which wasn't calculated.", "Fixed settings of the search for hops, unless a run says otherwise: BFGS relaxes the defect's forms to 0.015 eV/Å or for 150 steps, whichever comes first. A band starts with 5 to 9 images between its ends, and has springs of 1 eV/Å² and the improved tangent. FIRE moves it to 0.3 eV/Å or for 25 steps, and then, with its top image climbing and looser limits for the others, to 0.04 eV/Å or for 80 steps. A band that passes a resting place is split there. A top image that hasn't settled is then moved on its own, by BFGS. A hop is given up if its ends relax to other places, if over 0.12 eV/Å is left on its top image, or if an atom jumps over 2.2 Å between images. In a larger cell BFGS relaxes each form and saddle to 0.01 eV/Å or for 110 steps, with a saddle kept from moving along its band. Any band still running 120 minutes into the search is stopped, and so is any relaxation at 180 minutes.", "Fixed settings of DFT's correction of a hop: it takes up to 10 quasi-Newton steps, which start from the potential's force constants and move no atom over 0.2 Å. They end once the next is predicted to change the energy by under 0.02 eV, or 0.06 after the last that is allowed, and that change is added. A saddle whose first forces reach 0.15 eV/Å (rms) is also tested by a step off it."], "caution": "Some of these results are doubtful; see the notes after them.", "values": {"barrier_eV": 0.53, "path_crosses_the_crystal": "in all three directions", "hops_calculated_in_DFT": [{"between": "two Mg sites", "length_Å": 3.17, "direction": "along ⟨100⟩", "saddle_above_the_lowest_form_eV": 0.53}], "neighbours_of_the_moving_ion": {"at_the_limiting_saddle": "2 Si at 2.50 Å and 8 Mg at 3.47 Å", "nearest_other_atom_there": "Si at 3.90 Å", "nearest_Si_there_had_they_not_moved": "2.24 Å", "nearest_Si_when_it_is_on_its_lattice_site": "4 at 2.74 Å"}, "size_correction_in_the_barrier_eV": -0.05, "by_the_learned_potential_alone": {"barrier_eV": 0.51, "energies_along_the_limiting_hop_without_size_correction_eV": [0.0, 0.16, 0.44, 0.56, 0.44, 0.16, 0.0], "limiting_hop_bows_by_Å": 0.0}}, "structure": {"cell": {"a": 6.338}, "sites": [["Mg", "8c", 0.25, 0.25, 0.25], ["Si", "4a", 0, 0, 0]], "relaxed_in": "r²SCAN", "starting_structure": "a measured one from the Crystallography Open Database"}, "ground_state": {"method": "r²SCAN", "program": "dft", "energy_above_hull_meV_per_atom": 0, "magnetic_order": "none"}, "notes_on_the_results": {"notes": ["For the vacancy and the saddle, DFT's energy is that of a structure which the potential relaxed and DFT didn't, since DFT's forces on it were already small.", "On the potential's vacancy and saddle, r²SCAN found forces of 0.02 eV/Å (rms), so small that the energy to be gained by relaxing was only estimated.", "In the supercell the potential has 0.56 eV for the saddle that limits its own easiest path, and on the same structures, with no atom moved, a second potential, PET-OMat, has 0.47 eV.", "The search follows a limited number of forms and hops, and can miss a lower path. Of 2 candidate hops, 1 was followed to a saddle.", "The remaining notes are on the crystal's structure and ground state.", "In r²SCAN, a gap as narrow as this crystal's is often half the real one, or less."]}, "run_times": {"this_property": ["The learned potential PET-MAD, relaxations and nudged elastic bands for a vacancy's hops (47 atoms, at least 1 path, minima and saddles relaxed again with 191 atoms): 48 s on 16 vCPUs (AMD EPYC).", "The learned potential PET-MAD, finite-difference Hessian to precondition DFT's steps, 2 runs (47 atoms): 25 to 30 s each on 4 vCPUs (Intel Xeon).", "r²SCAN single point, 2 runs (47 atoms, 2×2×2 k-mesh, charged cell): 35 to 45 s each on 4 vCPUs (Intel Xeon).", "Together these used 22 vCPU-minutes."]}}